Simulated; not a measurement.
{"formula": "Mg3InGa2", "space_group": "P4/mmm", "property": "orbital make-up of the electronic states", "method": {"name": "r²SCAN, with Löwdin's projections of the states", "program": "our DFT code", "known_error": "In our tests on 61 crystals, our DFT code and VASP agreed within 0.05 eV on a centre and 1 point on a share nine times in ten, but another choice of orbitals often changes a share by 10 to 60% of itself, and typically moves a centre by 0.1 eV, or by 0.3 for an early metal's d and 0.7 for a metal's p."}, "notes": ["Our DFT code projects the states on free atoms' orbitals, made orthogonal by Löwdin's method, and our own script averages over energy, so counts and shares are approximate.", "A shell's centre is the mean energy of the middle 80% of its filled states, over all its element's atoms, and its marks are the means around their 10% and 90% points. Its count includes its share of the bonds, so a formally empty shell has one too.", "Energies are from the Fermi level, and states are counted down to −17 eV. A shell may have gaps between its marks, so its centre is a mean and needn't be a level. Weight in a distant band can pull a mark far out, and the centre too.", "Densities of states are of both spins, and are converged to about 5%, except beside narrow peaks and in dips. Those at the Fermi level are averaged over about 0.1 eV, so beside a steep edge they take in its tail.", "The rest of the states lies in shells that aren't named, such as most elements' outer s, or in no orbital, as between the atoms. Most metals' empty p shells aren't projected on, so their neighbours' counts and shares take in part of that weight.", "These states are calculated without spin–orbit coupling, which would split In 5p."], "values": {"filled_shells": {"In 5s": {"electrons_per_atom": 1.4, "centre_eV": -5.52, "lower_mark_eV": -8.6, "upper_mark_eV": -1.4}, "In 5p": {"electrons_per_atom": 2.7, "centre_eV": -3.14, "lower_mark_eV": -7.1, "upper_mark_eV": -0.6}, "Ga 4s": {"electrons_per_atom": 1.5, "centre_eV": -5.97, "lower_mark_eV": -8.9, "upper_mark_eV": -1.6}, "Ga 4p": {"electrons_per_atom": 2.8, "centre_eV": -2.99, "lower_mark_eV": -7.0, "upper_mark_eV": -0.6}}, "states_at_the_fermi_level_per_eV_per_atom": 0.34, "mean_states_per_eV_per_atom_in_ranges_from_the_fermi_level": {"−1.5 to 0 eV": 0.35, "−0.3 to 0 eV": 0.34, "0 to 0.3 eV": 0.34, "0 to 1.5 eV": 0.35}, "shares_at_the_fermi_level_percent": {"Ga 4p": 43, "In 5p": 19, "Ga 4s": 9, "In 5s": 4, "the rest": 25}, "states_at_the_fermi_level_per_eV_per_atom_of_its_element": {"In 5s": 0.08, "In 5p": 0.38, "Ga 4s": 0.088, "Ga 4p": 0.44}}, "structure": {"cell": {"a": 3.116, "c": 12.32}, "sites": [["Mg", "1a", 0, 0, 0], ["Mg", "2g", 0, 0, 0.3129], ["In", "1d", 0.5, 0.5, 0.5], ["Ga", "2h", 0.5, 0.5, 0.158]], "relaxed_in": "r²SCAN", "starting_structure": "a calculated one from the Alexandria database"}, "ground_state": {"method": "r²SCAN", "program": "our DFT code", "energy_above_hull_meV_per_atom": 33, "magnetic_order": "none"}, "notes_on_the_results": {"notes": ["Within 1.5 eV of the Fermi level the density of states, per eV and atom and averaged over about 0.1 eV, is highest (0.39) at −0.70 eV. Within 1.5 eV of the Fermi level it is lowest (0.33) at −0.35 eV."]}, "run_times": {"this_property": ["Our DFT code, r²SCAN single point with density of states (6 atoms, 363 k-points, 2,646-point k-mesh for the density of states): 28 s on 4 vCPUs (AMD EPYC)."]}}